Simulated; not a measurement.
{"formula": "Zr5In4", "space_group": "P6_3/mcm", "property": "electric field gradients and quadrupole couplings", "method": {"name": "r²SCAN", "program": "dft", "known_error": "In our tests on 74 crystals, none a known magnet or with a U, 83 quadrupole couplings lay typically 10% from the measured ones, but small ones can be far off, and in four salts with nearly degenerate d orbitals Fe's Mössbauer splittings were mostly 1.6 to 3 times too large."}, "notes": ["The gradients are for atoms at rest. Vzz is the tensor's principal value of largest size. A coupling is the size of eQVzz/h, for the isotope's tabulated quadrupole moment Q (Stone, IAEA, INDC(NDS)-0833, 2021). A site's number counts its element's sites in the structure's order.", "Spin–orbit coupling is left out, which can move the gradients at and beside In. In our tests it moved some heavy elements' by next to nothing, and Bi's in Bi₂Se₃ by over half."], "caution": "Some of these results are doubtful; see the notes after them.", "structure": {"cell": {"a": 8.809, "c": 5.997}, "sites": [["Zr", "4d", "1/3", "2/3", 0], ["Zr", "6g", 0.2929, 0, 0.25], ["In", "2b", 0, 0, 0], ["In", "6g", 0.6269, 0, 0.25]], "relaxed_in": "r²SCAN", "starting_structure": "a calculated one from the Alexandria database"}, "values": {"sites": {"Zr1": {"Vzz_1e21_V_per_m2": 3.31, "asymmetry": 0.0, "isotope": "91Zr", "quadrupole_coupling_size_MHz": 14.1, "highest_NQR_line_MHz": 4.22}, "Zr2": {"Vzz_1e21_V_per_m2": -5.64, "asymmetry": 0.56, "isotope": "91Zr", "quadrupole_coupling_size_MHz": 24.0, "highest_NQR_line_MHz": 6.83}, "In1": {"Vzz_1e21_V_per_m2": 1.49, "asymmetry": 0.0, "Vzz_axis": "along c (towards a neighbouring In)", "isotope": "115In", "quadrupole_coupling_size_MHz": 27.9, "highest_NQR_line_MHz": 4.64}, "In2": {"Vzz_1e21_V_per_m2": -9.56, "asymmetry": 0.2, "Vzz_axis": "at right angles to c", "isotope": "115In", "quadrupole_coupling_size_MHz": 178, "highest_NQR_line_MHz": 29.6}}}, "ground_state": {"method": "r²SCAN", "program": "dft", "energy_above_hull_meV_per_atom": 29, "magnetic_order": "antiferromagnetic"}, "notes_on_the_results": {"notes": ["At In1, a coarser mesh of k-points changes the gradient by 18%.", "By Löwdin's projections, In1's p orbital along the axis of Vzz holds 0.71 electrons, and the two across it 0.77 each on average; In2's p orbital along the axis of Vzz holds 0.95 electrons, and the two across it 0.78 each on average. These counts move charge from anions to cations, so they compare only between sites with like neighbours, and to about 0.03 electron. In our tests an imbalance of under 0.2 electron followed the gradient poorly.", "At Zr1 and Zr2, a coarser mesh of k-points may change the gradient by up to a quarter, or by 0.04 × 10²¹ V/m² where it is small.", "The gradients are those of the magnetic state, whose order, uneven filling of the orbitals or slight distortion can give a site a gradient or an asymmetry that the structure's symmetry forbids. Where it makes a site's atoms differ, the largest is given. Vzz runs from −9.56 to −9.10 at In2 and from −5.64 to −5.46 at Zr2. An NQR line leaves out the hyperfine field of that order, which would split it.", "The remaining notes are on the crystal's structure and ground state.", "DFT often gives a metal weak moments that the real one lacks, so this one's may not be real.", "In its magnetic order, a distortion shifts atoms by up to 0.01 Å, which is averaged out in the structure that is given."]}, "run_times": {"this_property": ["r²SCAN single point with electric field gradients, 2 runs (36 atoms, spin-polarised): 71 s (100 k-points) and 1.7 min (180 k-points) on 16 vCPUs (AMD EPYC).", "r²SCAN single point (36 atoms, 180 k-points, spin-polarised): 6.0 min on 16 vCPUs (Intel Xeon).", "Together these used 2.4 vCPU-hours."]}}